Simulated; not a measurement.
{"formula": "Fe3Ni6Ge", "space_group": "P2_1/m", "property": "relaxed structure and formation energy", "method": {"name": "r²SCAN", "program": "dft", "known_error": "On magnetic metals in our tests, it missed measured formation enthalpies by 0.08 eV per atom and volumes by 2% on average. Its competing phases and elements may have used any of our builds. Put on one zero, their energies agreed within 0.13 meV per atom in nine of ten, but about one magnetic run in fifty ended in another state."}, "notes": ["A learned potential took the relaxation's first steps, and DFT finished it. No distortion of lower symmetry was looked for, except any that an order of spins or orbitals brings, so the crystal may be unstable against one.", "The hull is built from a list of measured and predicted phases of these elements, in the same method. Most of those were relaxed by a learned potential and then loosely by DFT, which in a few left the potential's cell as it was.", "In our tests the cohesive energies of 22 transition metals missed by 0.4 eV per atom on average, and a compound carries its elements' errors in proportion.", "The states at the Fermi level are averaged over about 0.1 eV.", "A label such as Fe1 counts that element's sites, in the structure's order.", "The formation energy is relative to ferromagnetic bcc Fe, ferromagnetic fcc Ni and diamond Ge.", "Our list of phases has no other structure of this formula, so none was compared.", "r²SCAN puts the magnetic metals Cr, Fe and Co too low in energy beside many of their compounds, so one that has been made can seem unstable, most of all where that element is among its competing phases. In our tests, the formation energies of CoSb, Co₂P, Zr₂Co, HfCo₂, FeGe, FeSi and Cr₃Si lay about 0.1 to 0.2 eV per atom above measured ones, but those of Pt's alloys with Cr or Fe (CrPt₃, FePt, FePt₃ and Fe₃Pt) lay about as far below.", "r²SCAN can give a metal moments that are too large, or that the real one lacks, and can choose the wrong order."], "structure": {"cell": {"a": 7.886, "b": 3.564, "c": 8.005, "beta": 91.27}, "sites": [["Fe", "2e", 0.0543, 0.25, 0.4005], ["Fe", "2e", 0.2485, 0.25, 0.0026], ["Fe", "2e", 0.8473, 0.25, 0.7941], ["Ni", "2e", 0.1418, 0.25, 0.7031], ["Ni", "2e", 0.3621, 0.25, 0.3069], ["Ni", "2e", 0.5516, 0.25, 0.9024], ["Ni", "2e", 0.6591, 0.25, 0.1868], ["Ni", "2e", 0.7424, 0.25, 0.4938], ["Ni", "2e", 0.9522, 0.25, 0.0996], ["Ge", "2e", 0.4354, 0.25, 0.6246]], "relaxed_in": "r²SCAN", "before_relaxation": {"source": "a calculated one from the Alexandria database", "space_group": "P2_1/m", "cell": {"a": 7.958, "b": 3.586, "c": 8.043, "beta": 91.25}, "sites": [["Fe", "2e", 0.0532, 0.25, 0.3992], ["Fe", "2e", 0.2488, 0.25, 0.0034], ["Fe", "2e", 0.8465, 0.25, 0.7952], ["Ni", "2e", 0.1388, 0.25, 0.7037], ["Ni", "2e", 0.3596, 0.25, 0.3066], ["Ni", "2e", 0.5523, 0.25, 0.903], ["Ni", "2e", 0.6587, 0.25, 0.1885], ["Ni", "2e", 0.7461, 0.25, 0.4959], ["Ni", "2e", 0.9537, 0.25, 0.0984], ["Ge", "2e", 0.4329, 0.25, 0.6258]]}}, "values": {"formation_energy_eV_per_atom": -0.117, "energy_above_hull_meV_per_atom": 44, "cohesive_energy_eV_per_atom": 4.7, "band_gap_eV": 0.0, "states_at_fermi_level_per_eV_per_atom": 0.62, "unenhanced_sommerfeld_coefficient_mJ_per_K2_per_mol_of_atoms": 1.47, "density_g_per_cm3": 8.75, "volume_Å3_per_atom": 11.25, "magnetic_order": "ferromagnetic", "kind_of_order_is_decided_in_this_method": true, "net_moment_μB_per_formula_unit": 12.08, "dimensions_of_bonding": 3, "is_polar": false, "nearest_neighbours_Å": {"Ni–Ge": 2.39, "Ni–Ni": 2.41, "Fe–Ni": 2.45}, "neighbours": {"Fe1 and Fe3": "8 Ni at 2.45 to 2.59 Å and 4 Fe at 2.50 to 2.55 Å [cuboctahedron]", "Fe2": "10 Ni at 2.46 to 2.58 Å and 2 Fe at 2.54 Å [cuboctahedron]", "Ni1": "1 Ge at 2.41 Å, 5 Fe at 2.45 to 2.52 Å and 6 Ni (2 at 2.50, 2 at 2.52 and 2 at 2.56 Å) [cuboctahedron]", "Ni2 and Ni5": "3 Ge at 2.45 to 2.66 Å, 5 Ni at 2.53 to 2.56 Å and 4 Fe at 2.52 to 2.59 Å [cuboctahedron]", "Ni3": "1 Ge at 2.39 Å, 7 Ni at 2.41 to 2.55 Å and 4 Fe (2 at 2.49, 1 at 2.51 and 1 at 2.54 Å) [cuboctahedron]", "Ni4": "8 Ni at 2.41 to 2.55 Å, 2 Fe at 2.46 Å and 2 Ge at 2.46 Å [cuboctahedron]", "Ni6": "5 Ni (1 at 2.43, 2 at 2.50 and 2 at 2.52 Å) and 7 Fe at 2.48 to 2.56 Å [cuboctahedron]", "Ge": "10 Ni at 2.39 to 2.66 Å"}, "shortest_distances_of_other_pairs_Å": {"Ge–Ge": 2.88, "Fe–Ge": 3.39}, "lowest_mixture_of_other_formulas": [{"formula": "FeNi", "space_group": "P4/mmm", "share_of_atoms": 0.6, "formation_energy_eV_per_atom": -0.105, "structure_is_from": "the Materials Project"}, {"formula": "Ni3Ge", "space_group": "Pm-3m", "share_of_atoms": 0.4, "formation_energy_eV_per_atom": -0.244, "structure_is_from": "the Materials Project"}], "energy_above_that_mixture_meV_per_atom": 44}, "run_times": {"relaxation_and_ground_state": ["The learned potential PET-OMat, first guess at the structure, which DFT may not use (20 atoms): 9 s on 4 vCPUs (Intel Xeon).", "r²SCAN single point (20 atoms, 40 k-points, spin-polarised): 49 s on 4 vCPUs (Intel Xeon).", "r²SCAN single point, 46 runs: from 12 s (20 atoms, 150 k-points, light settings) to 2.5 min (40 atoms, 75 k-points, spin-polarised, light settings) on 16 vCPUs, summing to 44 min.", "r²SCAN relaxation, 4 runs (spin-polarised): from 60 s (40 atoms, 96 k-points, 5 steps) to 1.9 min (40 atoms, 96 k-points, 7 steps) on 16 vCPUs, summing to 5.8 min.", "r²SCAN single point with band energies, 2 runs (20 atoms, 384 k-points, bands at 137 k-points, spin-polarised): 1.7 to 1.9 min each on 16 vCPUs (Intel Xeon).", "Together these used 14 vCPU-hours."]}}